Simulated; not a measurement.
{"formula": "PdTaF6", "space_group": "I4/mmm", "property": "band gap", "method": {"name": "HSE06, without phonons or spin–orbit coupling", "program": "dft", "known_error": "In our one test on a magnet of a 4d or 5d metal HSE06's gap was about 2 eV wider than the measured one, and in 44 magnetic insulators of 3d metals it missed by 0.7 eV on average."}, "notes": ["The least direct gap is taken within one spin.", "HSE06's band edges were sought on its k-mesh, at points where the ground state's bands lie at or near their edges, and where its own levels pointed to a narrower gap. So a place that symmetry doesn't fix is usually taken from those bands, and is only rough.", "Excitations within a partly filled d shell can absorb light far below this gap.", "Spin–orbit coupling, which is left out, may change this gap.", "Coordinates of k are in the reciprocal axes of the conventional cell.", "The remaining notes are on the crystal's structure and ground state.", "r²SCAN can choose the wrong magnetic order, or give one to a crystal that really has none."], "caution": "The crystal's structure or ground state is in some doubt; see the notes after the results.", "structure": {"cell": {"a": 6.246, "c": 8.263}, "sites": [["Pd", "2a", 0, 0, 0], ["Ta", "2b", 0, 0, 0.5], ["F", "4e", 0, 0, 0.2676], ["F", "8h", 0.2848, 0.2848, 0]], "relaxed_in": "r²SCAN", "starting_structure": "a calculated one from the Alexandria database"}, "values": {"band_gap_eV": 2.97, "gap_type": "indirect", "valence_top_at": "zone-boundary point k = (0.5, 0, 0.5)", "conduction_bottom_at": "Γ", "least_direct_gap_eV": 3.16, "least_direct_gap_at": "near k = (0.4, 0, 0)", "band_gap_with_spin_orbit_eV": null, "sizes_of_the_largest_moments_within_atomic_spheres_μB": {"Pd": 0.81}}, "ground_state": {"method": "r²SCAN", "program": "dft", "energy_above_hull_meV_per_atom": 103, "band_gap_eV": 0.77, "band_gap_with_spin_orbit_eV": 0.72, "magnetic_order": "ferromagnetic", "kind_of_order_is_decided_in_this_method": false}, "notes_on_the_results": {"notes": ["Both edges belong to the minority spin.", "HSE06 with spin–orbit coupling isn't set up here for magnets. The change that the coupling makes in r²SCAN would leave a gap of 2.92 eV, but what it does to this partly filled shell there needn't hold in HSE06.", "The remaining notes are on the crystal's structure and ground state.", "The crystal's relaxation began in space group Fm-3m with 8 atoms in the primitive cell, and didn't keep that symmetry.", "The magnetic order is undecided, since the lowest states are too close to rank with confidence.", "The gap depends on the order: in r²SCAN and on the same k-points, another state, with opposed spins and no net moment, has a gap that is 0.06 eV wider."]}, "run_times": {"this_property": ["HSE06 single point with band energies (8 atoms, 75 k-points, bands at 6 k-points, spin-polarised): 23 s on 16 vCPUs (AMD EPYC)."]}}